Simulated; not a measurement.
{"formula": "La2ZrRh4Sb3", "space_group": "P-4m2", "property": "Mössbauer parameters", "of": {"nucleus": "121Sb"}, "method": {"name": "r²SCAN", "program": "dft", "known_error": "In our tests its isomer shifts missed 16 measured ones by 0.5 mm/s on average, and its quadrupole couplings missed 83 measured ones of various elements, three of them Sb's, by 10% in the median."}, "notes": ["The parameters are for atoms at rest. Velocities are for the γ ray of 37.13 keV. The coupling is eQVzz, for the ground level's tabulated quadrupole moment Q of −543 mb (Stone, IAEA, INDC(NDS)-0833, 2021). A site's number counts its element's sites in the structure's order.", "The hyperfine field rests on the calculated magnetic order, leaves out its orbital and dipolar parts, and isn't given as a value. At Sb in Pd₂MnSb it was 15% too large (Phys. Rev. C 13, OSTI 7362589).", "The isomer shift is against InSb, from the density at the nucleus by a straight line that is fitted to the measured shifts of 16 sites. In our tests that line put InSb itself at +0.47 mm/s, and not at zero. How well it ranks similar crystals hasn't been tested.", "Spin–orbit coupling is left out, which can move the gradients at and beside Sb. In our tests it moved some heavy elements' by next to nothing, and Bi's in Bi₂Se₃ by over half.", "The gradients are those of the magnetic state, whose order, uneven filling of the orbitals or slight distortion can give a site a gradient or an asymmetry that the structure's symmetry forbids."], "caution": "The crystal's structure or ground state is in some doubt; see the notes after the results.", "structure": {"cell": {"a": 4.418, "c": 11.117}, "sites": [["La", "2g", 0, 0.5, 0.2613], ["Zr", "1a", 0, 0, 0], ["Rh", "1c", 0.5, 0.5, 0.5], ["Rh", "1d", 0, 0, 0.5], ["Rh", "2g", 0, 0.5, 0.8648], ["Sb", "1b", 0.5, 0.5, 0], ["Sb", "2g", 0, 0.5, 0.6313]], "relaxed_in": "r²SCAN", "starting_structure": "a calculated one from the Alexandria database"}, "values": {"sites": {"Sb1": {"isomer_shift_mm_per_s": 2.8, "quadrupole_coupling_mm_per_s": -2.77, "Vzz_1e21_V_per_m2": 6.32, "asymmetry": 0, "Vzz_axis": "along c", "contact_hyperfine_field_T": null}, "Sb2": {"isomer_shift_mm_per_s": 2.14, "quadrupole_coupling_mm_per_s": 1.95, "Vzz_1e21_V_per_m2": -4.45, "asymmetry": 0.14, "Vzz_axis": "along c (towards a neighbouring Rh)", "contact_hyperfine_field_T": null}}, "mean_isomer_shift_mm_per_s": 2.36}, "ground_state": {"method": "r²SCAN", "program": "dft", "energy_above_hull_meV_per_atom": 81, "magnetic_order": "antiferromagnetic", "kind_of_order_is_decided_in_this_method": false}, "notes_on_the_results": {"notes": ["At Sb1 the calculation gives a contact hyperfine field of zero.", "At Sb2 the calculation gives a contact hyperfine field of size 3.5 T.", "By Löwdin's projections, Sb1's valence shell holds 1.47 s and 3.65 p electrons, of which the p orbital along the axis of Vzz holds 1.18 electrons, and the two across it 1.23 each on average; Sb2's valence shell holds 1.48 s and 3.47 p electrons, of which the p orbital along the axis of Vzz holds 1.17 electrons, and the two across it 1.15 each on average. These counts move charge from anions to cations, so they compare only between sites with like neighbours, and to about 0.03 electron. In our tests an imbalance of under 0.2 electron followed the gradient poorly. In a few test crystals an s electron was worth about −19 mm/s of shift, and a p electron +1.", "The remaining notes are on the crystal's structure and ground state.", "The magnetic order is undecided, since the lowest states are too close to rank with confidence. DFT often gives a metal weak moments that the real one lacks, so this one's may not be real."]}, "run_times": {"this_property": ["r²SCAN single point with electric field gradients, 2 runs (20 atoms, spin-polarised): 98 s (256 k-points) and 2.6 min (400 k-points) on 16 vCPUs (AMD EPYC).", "r²SCAN single point (20 atoms, 256 k-points, spin-polarised): 87 s on 16 vCPUs (AMD EPYC).", "Together these used 92 vCPU-minutes."]}}